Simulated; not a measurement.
{"formula": "Mg2RhGa8", "space_group": "P4/mmm", "property": "Bader charges", "method": {"name": "r²SCAN, with Bader's analysis of the density", "program": "our DFT code", "known_error": "In our tests on over 100 crystals, our DFT code's and VASP's mean charges of an element differed by 0.01 e in the median, and by about 0.3 e at most, in perchlorates, where our DFT code's match a calculation with all the electrons."}, "notes": ["Sites are numbered by element in the order of the structure's list, and are given only where an element's atoms differ by 0.05 e or more.", "A Bader charge is not an oxidation state: in a salt it's usually smaller, and in an alloy it also counts how the atoms share the space.", "Our own script averages the atoms' charges, and gives any maximum of the density on a bond between two like atoms of a non-metal or metalloid to those atoms.", "Electrons between the atoms, as in an electride, count as an atom's unless the density has a maximum there."], "values": {"mean_charges_e": {"Mg": 1.6, "Rh": -1.02, "Ga": -0.27}, "charges_of_unlike_sites_e": {"Ga1": -0.49, "Ga2": -0.65, "Ga3": 0.02}, "mean_basin_volumes_Å3": {"Mg": 6.1, "Rh": 19.6, "Ga": 19.8}}, "structure": {"cell": {"a": 4.148, "c": 11.074}, "sites": [["Mg", "2g", 0, 0, 0.3124], ["Rh", "1a", 0, 0, 0], ["Ga", "2e", 0, 0.5, 0.5], ["Ga", "2h", 0.5, 0.5, 0.305], ["Ga", "4i", 0, 0.5, 0.1292]], "relaxed_in": "r²SCAN", "starting_structure": "a calculated one from the Alexandria database"}, "ground_state": {"method": "r²SCAN", "program": "our DFT code", "energy_above_hull_meV_per_atom": 83, "magnetic_order": "none"}, "run_times": {"this_property": ["Our DFT code, r²SCAN single point with Bader charges (11 atoms, 432 k-points): 28 s on 4 vCPUs (AMD EPYC)."]}}